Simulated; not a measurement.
{"reaction": "SiH2(NHtBu)2 + HF → SiH2F(NHtBu) + tBuNH2", "what": "Exchange of NHtBu in bis(tert-butylamino)silane (BTBAS) with HF, in the gas", "ligands": {"NHtBu": "tert-butylamido"}, "about": "Each species is calculated as one uncharged molecule in vacuum, in its lowest form found, whatever its form in a real solid, liquid or vapour. Molecules are chosen to fill series, and some have never been made.", "series": ["Exchange of X in SiH2X2 with HF, in the gas", "Exchange of NHtBu in SiH2(NHtBu)2 with a co-reactant, in the gas"], "method": {"program": "The DFT code, in Gaussian basis sets, with all electrons and scalar relativity (X2C).", "structures": "Shapes, conformers and spins were searched with the learned potential OrbMol-v2. The lowest few of each spin were then relaxed in PBE0-D3(BJ), which also gave the harmonic vibrations. That used x2c-TZVPPall on C and H, and the energies' basis on other atoms.", "energies": "Single points on those structures, each with a search for lower electronic states, in x2c-TZVPPall (quadruple zeta from K on) with added diffuse functions, and with no counterpoise correction. Open shells are unrestricted, and so is a singlet where that lowers it. Each species has the spin that is lowest in ωB97M-V, which is the main method. ωB97M(2) is a double hybrid.", "CCSD(T)": "On restricted Hartree–Fock orbitals, in x2c-TZVPPall, plus MP2's change on going to x2c-QZVPPall with added diffuse functions. Hf to Hg instead have cc-pwCVTZ-PP and cc-pwCVQZ-PP, with core potentials. The valence is correlated, with any shells just under it, and the rest is frozen. It isn't extrapolated to a complete basis.", "thermal_terms": "An ideal gas at 1 bar, of rigid rotors with PBE0-D3(BJ)'s unscaled harmonic vibrations. The entropy of modes under about 100 cm⁻¹ is damped by Grimme's formula. Only one conformer counts, so entropies and free energies of floppy molecules are rough. All the methods share these terms, and the spin–orbit shift.", "charges_and_bond_orders": "Intrinsic charges and spin populations come from the DFT code's own form of intrinsic atomic orbitals, and bond orders are Wiberg–Mayer indices in similar orbitals.", "spin_orbit_coupling": "Only degenerate radicals' first-order lowering is counted, from their PBE0 orbitals, or for a free atom from the DFT code's built-in PBE atom."}, "check_against_measurements": "This reaction counts as unchecked, as the check had too few cases like it. On 30 measured exchange enthalpies (nearly all the mean, per ligand, of replacing all of a centre's halides, methyls or hydrides with HF or water), ωB97M-V is off by a mean of 5 kJ/mol (11%), and passes the marks that were set beforehand.", "check_of_the_search": "Of 139 random reactions that were searched again, with 2.5 times the effort and other random starts, 0 of 263 species and 2 of 32 saddles came out over 4 kJ/mol lower. The largest fall in a barrier was 41 kJ/mol (13%). The reaction enthalpies moved by a mean of 0.1 kJ/mol (0.04%). That leaves out 1 whose repeat hadn't ended.", "products_less_reactants": {"enthalpy_at_298_K_kJ_per_mol": {"ωB97M-V": -86.6, "PBE0-D3(BJ)": -81.8, "r²SCAN-D4": -91.6, "ωB97M(2)": -87.4, "CCSD(T)": -87.1}, "agreement": "The 5 values agree on its sign. They span 10 kJ/mol, or 11% of ωB97M-V's.", "its_parts_kJ_per_mol": {"ωB97M-V electronic energy": -91.2, "spin–orbit shift": 0.0, "PBE0-D3(BJ) zero-point energy": 8.9, "heating to 298 K": -4.3}, "PBE0-D3(BJ)_entropy_at_298_K_J_per_mol_K": 41, "ωB97M-V_Gibbs_energy_at_1_bar_kJ_per_mol": {"298 K": -99, "500 K": -108, "700 K": -117}, "D3(BJ)_dispersion's_part_of_PBE0's_value_kJ_per_mol": 15.8}, "barrier": {"path": "One step, in the reactant's spin, in which one molecule of the co-reactant binds to the centre, and passes a hydrogen to the leaving ligand's donor atom. No other mechanism was searched, and one may be faster. Any complex of the two reactants isn't calculated here. Where a Lewis acid meets a base such as NH3 or H2O, the barrier from their complex can be higher by 100 kJ/mol or more.", "search": "It's the lowest found in 40 tries with the learned potential OrbMol-v2, refined in PBE0-D3(BJ). Only the potential's own saddle, which lies close by, was followed downhill to both sides.", "check_against_measurements": "This kind of step is unchecked, as the check had no such case. A check on 9 measured activation energies (of β-hydride elimination from alkyls of B, Al and Ga, and of the decay of SiH4, Si2H6 and GeH4) missed its marks, as only 5 gave a saddle in PBE0. With ωB97M-V added for such saddles, 9 of the same cases give one, and ωB97M-V is off by a mean of 10 kJ/mol (6.3%), and most on Si2H6, whose saddle lies under its products. Its changes between like molecules are 83% off, and too few are clear for a verdict.", "from_the_separate_reactants_to_the_saddle_without_tunnelling": {"enthalpy_at_298_K_kJ_per_mol": {"ωB97M-V": 2.9, "PBE0-D3(BJ)": -1.8, "r²SCAN-D4": -8.2, "ωB97M(2)": 5.4, "CCSD(T)": 11.2}, "agreement": "The 5 values disagree on its sign. They span 19 kJ/mol.", "its_parts_kJ_per_mol": {"ωB97M-V electronic energy": 1.6, "spin–orbit shift": 0.0, "PBE0-D3(BJ) zero-point energy": 7.2, "heating to 298 K": -5.9}, "PBE0-D3(BJ)_entropy_at_298_K_J_per_mol_K": -149, "ωB97M-V_Gibbs_energy_at_1_bar_kJ_per_mol": {"298 K": 47, "500 K": 79, "700 K": 111}, "D3(BJ)_dispersion's_part_of_PBE0's_value_kJ_per_mol": -3.6}, "saddle_in_PBE0-D3(BJ)": {"imaginary_wavenumber_cm⁻¹": 387, "breaking": [{"bond": "F–H", "length_Å": 1.297, "order": 0.25}, {"bond": "Si–N", "length_Å": 1.851, "order": 0.63}], "forming": [{"bond": "N–H", "length_Å": 1.147, "order": 0.58}, {"bond": "Si–F", "length_Å": 2.318, "order": 0.13}], "moving_hydrogen's_intrinsic_charge_e": 0.36, "centre's_intrinsic_charge_e": 1.07, "atoms_Å": "Si 0.000 0.000 0.000; H -0.005 -1.234 -0.802; H -0.313 1.108 -0.956; C -2.749 1.029 2.825; C -2.075 1.291 1.485; C -1.425 2.674 1.509; C -3.122 1.235 0.374; N -1.061 0.255 1.294; H -3.517 1.778 3.024; H -3.225 0.045 2.829; H -2.020 1.063 3.638; H -0.915 2.876 0.565; H -2.172 3.458 1.659; H -0.696 2.734 2.319; H -3.894 1.993 0.525; H -3.598 0.254 0.353; H -2.662 1.412 -0.600; H -0.978 -0.417 2.040; C 4.158 0.545 0.455; C 2.913 0.410 -0.412; C 2.960 -0.896 -1.190; C 2.796 1.598 -1.357; N 1.741 0.382 0.499; H 4.129 1.466 1.042; H 4.244 -0.299 1.141; H 5.053 0.574 -0.169; H 2.942 -1.753 -0.515; H 2.113 -0.986 -1.871; H 3.875 -0.936 -1.781; H 2.749 2.538 -0.802; H 1.901 1.523 -1.975; H 3.665 1.641 -2.016; H 1.731 1.217 1.077; F 0.870 -1.516 1.522; H 1.655 -0.547 1.167"}}, "rates": {"method": "Transition-state theory for this one path, with no tunnelling or recrossing, for a free precursor molecule in 100 Pa of the co-reactant. It's capped where the step or its reverse would outrun the collisions of hard spheres 5 Å across. Where the two bind by over about 90 kJ/mol, most of the precursor can be held as their complex, and reacts more slowly than this. It's the forward rate alone, in the high-pressure limit, so a small molecule at a reactor's pressure can be far slower, and a surface far faster. The rates aren't checked against measurements, and an error of 10 kJ/mol changes one 8-fold at 300 °C. The methods share their entropies, whose error can be tenfold too, and isn't in the spread.", "200 °C": {"log10_of_the_rate_per_s": {"ωB97M-V": 1.7, "PBE0-D3(BJ)": 2.3, "r²SCAN-D4": 3.0, "ωB97M(2)": 1.5, "CCSD(T)": 0.8}, "spread_across_methods_in_powers_of_ten": 2.1, "in_ωB97M-V": {"set_by": "the saddle", "ΔH_kJ_per_mol": 1, "log10_of_the_prefactor_of_exp(−ΔH/RT)_per_s": 1.8}}, "300 °C": {"log10_of_the_rate_per_s": {"ωB97M-V": 1.8, "PBE0-D3(BJ)": 2.2, "r²SCAN-D4": 2.8, "ωB97M(2)": 1.6, "CCSD(T)": 1.1}, "spread_across_methods_in_powers_of_ten": 1.8, "in_ωB97M-V": {"set_by": "the saddle", "ΔH_kJ_per_mol": 0, "log10_of_the_prefactor_of_exp(−ΔH/RT)_per_s": 1.8}}, "400 °C": {"log10_of_the_rate_per_s": {"ωB97M-V": 1.9, "PBE0-D3(BJ)": 2.2, "r²SCAN-D4": 2.7, "ωB97M(2)": 1.7, "CCSD(T)": 1.2}, "spread_across_methods_in_powers_of_ten": 1.5, "in_ωB97M-V": {"set_by": "the saddle", "ΔH_kJ_per_mol": 0, "log10_of_the_prefactor_of_exp(−ΔH/RT)_per_s": 1.9}}}, "species": [{"species": "SiH2(NHtBu)2", "name": "bis(tert-butylamino)silane (BTBAS)", "formula": "C8H22N2Si", "spin": "singlet", "starts_relaxed": {"by the learned potential": 32, "by DFT, until clearly higher": 2}, "in_PBE0-D3(BJ)": {"bonds_to_the_centre": [{"ligand": "H", "count": 2, "distances_Å": {"Si–H": 1.486}, "bond_order": 0.91, "relaxed_force_constant_N_per_m": 277, "ligand's_intrinsic_charge_e": -0.16}, {"ligand": "NHtBu", "count": 2, "distances_Å": {"Si–N": 1.719}, "bond_order": 0.87, "relaxed_force_constant_N_per_m": 406, "ligand's_intrinsic_charge_e": -0.35}], "angles_degrees": {"H–Si–H": [111], "H–Si–N": [102, 112, 113], "N–Si–N": [118]}, "centre's_charge_e": {"intrinsic": 1.02, "Bader": 2.96}, "dipole_moment_D": 1.22, "highest_filled_level_eV": -6.43, "orbital_gap_eV": 6.19, "zero_point_energy_kJ_per_mol": 774.4, "entropy_at_298_K_J_per_mol_K": 502, "strongest_harmonic_infrared_bands_[cm⁻¹,km/mol]": [[927, 238], [938, 153], [1271, 189], [2184, 141], [3126, 131]], "atoms_Å": "Si 0.000 0.000 0.000; H 0.107 -1.473 -0.159; H -1.051 0.551 -0.901; C -0.699 2.568 1.665; C -0.980 1.265 2.402; C -2.491 1.071 2.527; C -0.355 1.324 3.794; N -0.390 0.149 1.667; H -1.132 3.407 2.212; H 0.373 2.738 1.564; H -1.143 2.560 0.667; H -2.715 0.136 3.046; H -2.953 1.887 3.088; H -2.950 1.026 1.538; H -0.786 2.135 4.385; H 0.722 1.480 3.722; H -0.527 0.388 4.332; H -0.504 -0.728 2.154; C 3.082 1.693 1.004; C 2.790 0.685 -0.109; C 3.035 -0.725 0.413; C 3.710 0.954 -1.295; N 1.407 0.799 -0.563; H 2.889 2.712 0.659; H 2.442 1.496 1.866; H 4.124 1.637 1.327; H 2.395 -0.942 1.272; H 2.834 -1.466 -0.361; H 4.072 -0.831 0.736; H 3.537 1.956 -1.696; H 3.524 0.232 -2.092; H 4.759 0.889 -1.001; H 1.250 1.619 -1.127"}}, {"species": "HF", "name": "hydrogen fluoride", "formula": "HF", "smiles": "F", "spin": "singlet"}, {"species": "SiH2F(NHtBu)", "name": "(tert-butylamino)fluorosilane", "formula": "C4H12FNSi", "spin": "singlet", "starts_relaxed": {"by the learned potential": 32, "by DFT, until clearly higher": 2}, "in_PBE0-D3(BJ)": {"bonds_to_the_centre": [{"ligand": "H", "count": 2, "distances_Å": {"Si–H": 1.477}, "bond_order": 0.9, "relaxed_force_constant_N_per_m": 291, "ligand's_intrinsic_charge_e": -0.17}, {"ligand": "F", "count": 1, "distances_Å": {"Si–F": 1.609}, "bond_order": 0.61, "relaxed_force_constant_N_per_m": 479, "ligand's_intrinsic_charge_e": -0.58}, {"ligand": "NHtBu", "count": 1, "distances_Å": {"Si–N": 1.695}, "bond_order": 0.97, "relaxed_force_constant_N_per_m": 466, "ligand's_intrinsic_charge_e": -0.31}], "angles_degrees": {"F–Si–H": [104, 107], "F–Si–N": [114], "H–Si–H": [113], "H–Si–N": [106, 112]}, "centre's_charge_e": {"intrinsic": 1.22, "Bader": 3.0}, "dipole_moment_D": 2.19, "highest_filled_level_eV": -7.29, "orbital_gap_eV": 7.0, "zero_point_energy_kJ_per_mol": 418.0, "entropy_at_298_K_J_per_mol_K": 393, "strongest_harmonic_infrared_bands_[cm⁻¹,km/mol]": [[927, 173], [957, 139], [1270, 101], [2248, 123], [2257, 100]], "atoms_Å": "Si 0.000 0.000 0.000; H 0.484 1.197 -0.718; H -0.466 -1.069 -0.911; F -1.283 0.520 0.821; C 2.106 1.406 1.799; C 2.024 -0.098 2.021; C 3.421 -0.703 1.951; C 1.403 -0.381 3.388; N 1.203 -0.699 0.968; H 2.549 1.636 0.829; H 1.117 1.871 1.848; H 2.722 1.862 2.574; H 4.063 -0.295 2.735; H 3.379 -1.788 2.085; H 3.878 -0.498 0.982; H 1.324 -1.457 3.557; H 0.401 0.046 3.447; H 2.011 0.042 4.190; H 1.177 -1.706 1.034"}}, {"species": "tBuNH2", "name": "tert-butylamine", "formula": "C4H11N", "smiles": "CC(C)(C)N", "spin": "singlet"}], "run_times": ["search over shapes, conformers and spins, with the learned potential OrbMol-v2, 4 runs (2 to 33 atoms): 10 to 97 s each on 4 vCPUs (AMD EPYC, Intel Xeon).", "PBE0-D3(BJ) relaxations and vibrations, in the DFT code (33 atoms): 94 s on 16 vCPUs (AMD EPYC).", "single points in four functionals, with PBE0's charges and bond orders, in the DFT code, 2 runs (33 to 35 atoms): 84 to 94 s each on 16 vCPUs (AMD EPYC).", "PBE0-D3(BJ) relaxations and vibrations, in the DFT code, 2 runs (2 to 16 atoms): 4 to 31 s each on 4 vCPUs (AMD EPYC).", "single points in four functionals, with PBE0's charges and bond orders, in the DFT code, 2 runs (2 to 16 atoms): 9 to 60 s each on 4 vCPUs (AMD EPYC).", "PBE0-D3(BJ) relaxations and vibrations, in the DFT code (19 atoms): 53 s on 8 vCPUs (AMD EPYC).", "single points in four functionals, with PBE0's charges and bond orders, in the DFT code (19 atoms): 75 s on 8 vCPUs (AMD EPYC).", "CCSD(T) in a triple-zeta basis, and MP2 in a quadruple-zeta one, in the DFT code (33 atoms): 48 s on one H200.", "CCSD(T) in a triple-zeta basis, and MP2 in a quadruple-zeta one, in the DFT code (2 atoms): 3 s on 4 vCPUs (AMD EPYC).", "CCSD(T) in a triple-zeta basis, and MP2 in a quadruple-zeta one, in the DFT code, 2 runs (16 to 19 atoms): 29 to 139 s each on 16 vCPUs (AMD EPYC).", "search for the saddle point, with the learned potential OrbMol-v2 (35 atoms): 1,057 s on 4 vCPUs (AMD EPYC).", "PBE0-D3(BJ) saddle search and vibrations, in the DFT code (35 atoms): 108 s on 16 vCPUs (AMD EPYC).", "CCSD(T) in a triple-zeta basis, and MP2 in a quadruple-zeta one, in the DFT code (35 atoms): 76 s on one H100."]}